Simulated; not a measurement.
{"material": "amorphous La₂Ti₂O₇ on InGaAs₂", "family": "amorphous insulators on silicon, germanium and other cubic channels", "design": {"channel": "InGaAs2", "host": "Ti", "guest": "La", "share": 0.5, "nitrogen": 0}, "what": "one cell of amorphous La₂Ti₂O₇", "formula": "La18Ti18O63", "method": "Quenched from the melt with the learned potential PET-MAD, which also gave the vibrations, and relaxed with its cell in r²SCAN (our DFT code). The gap with vibrations is from one snapshot, so its difference from the gap at rest is noisy. A gap is at Γ. It passes over one filled level for every 20 anions, and up to as many empty ones that are spread over fewer than ten atoms. The optical permittivity is from r²SCAN in VASP.", "check_against_measurements": {"summary": "This method failed its check, against internal photoemission from one group on 12 channels and photoemission from seven groups on silicon. Between channels, a change in the insulator's conduction edge over the channel's valence edge was 0.68 eV off (root mean square), where 0.5 was allowed and predicting no change gives 0.70. A change of insulator was 0.69 eV off for electrons, against 0.64, and 0.87 for holes, against 0.92. Without silica, both were about twice as far off as predicting no change. Against internal photoemission, the conduction edges of insulators other than silica lay 0.5 eV too low on silicon, on average, and 0.5 eV too high on germanium. Barriers for holes were 0.7 eV too high on average, and Al₂O₃'s and HfO₂'s on silicon 0.9 to 2.3 eV too high. Nine of the alloy channels weren't compared, SiGe among them. The channel's gap, which the barrier for electrons subtracts, is unchecked, as are the density, the permittivity and the bonds.", "properties": {}}, "caveats": ["By our own rule, a cell is partly crystallised if its cations' strongest Bragg peak is over half a perfect crystal's. Glassy ones have 0.15 to 0.4 of it, and some lie between.", "The hybrid's gaps of these glasses can miss those of real films by about 2 eV either way. Silica's is 9.9 eV against a measured 8.9 (Afanas'ev and Stesmans, 2000)."], "quench_ps": 14.4, "partly_crystallised": false, "density_g_cm3": 5.159, "optical_permittivity_zz": 4.554, "gap_ev": {"r2scan": 3.535, "hse06": 4.728, "dielectric_dependent_pbe0": 5.206, "dielectric_dependent_pbe0_with_vibrations": 4.81}, "cations": {"La": {"anions_around": 7.556, "median_bond_angstrom": 2.525}, "Ti": {"anions_around": 5.444, "median_bond_angstrom": 1.927}}, "largest_force_left_ev_angstrom": 0.049, "structure_from_learned_potential": {"lattice_angstrom": [[11.21, 0.0, 0.0], [0.0, 11.21, 0.0], [0.0, 0.0, 11.21]], "sites_fractional": [["O", 0.4516, 0.3344, 0.892], ["La", 0.8814, 0.2041, 0.3348], ["La", 0.8621, 0.7614, 0.5269], ["La", 0.5974, 0.2593, 0.5199], ["O", 0.2528, 0.0355, 0.2342], ["O", 0.4004, 0.6139, 0.9334], ["O", 0.4859, 0.1752, 0.6904], ["La", 0.2419, 0.7951, 0.242], ["La", 0.3389, 0.7958, 0.8266], ["Ti", 0.1393, 0.2802, 0.5729], ["O", 0.7303, 0.3587, 0.3728], ["O", 0.7678, 0.0362, 0.2751], ["La", 0.6983, 0.7438, 0.9667], ["Ti", 0.0922, 0.2884, 0.1258], ["O", 0.9572, 0.5938, 0.1692], ["O", 0.164, 0.6493, 0.0861], ["O", 0.167, 0.4162, 0.1954], ["O", 0.71, 0.1384, 0.9625], ["Ti", 0.1555, 0.067, 0.3518], ["O", 0.2213, 0.924, 0.4485], ["Ti", 0.0313, 0.7147, 0.0319], ["La", 0.6313, 0.3393, 0.0058], ["O", 0.8432, 0.3735, 0.9145], ["O", 0.8035, 0.5881, 0.3728], ["O", 0.0201, 0.159, 0.5411], ["Ti", 0.582, 0.7633, 0.615], ["O", 0.03, 0.7422, 0.6534], ["Ti", 0.0461, 0.8715, 0.7626], ["O", 0.475, 0.4055, 0.1386], ["La", 0.2173, 0.0539, 0.9913], ["O", 0.9662, 0.3727, 0.4353], ["O", 0.2491, 0.6835, 0.6097], ["Ti", 0.9202, 0.9211, 0.2042], ["O", 0.1811, 0.9103, 0.6859], ["O", 0.2299, 0.1832, 0.4506], ["O", 0.0602, 0.8586, 0.132], ["O", 0.7776, 0.1332, 0.5304], ["La", 0.7923, 0.5176, 0.7566], ["O", 0.4693, 0.6514, 0.7075], ["O", 0.6207, 0.5237, 0.8762], ["O", 0.7133, 0.7048, 0.7008], ["O", 0.2955, 0.4613, 0.7847], ["Ti", 0.8969, 0.1014, 0.6289], ["O", 0.3052, 0.8627, 0.0374], ["O", 0.0686, 0.4148, 0.9632], ["O", 0.9133, 0.6109, 0.9372], ["La", 0.3441, 0.044, 0.5924], ["O", 0.0154, 0.9749, 0.8865], ["O", 0.6812, 0.8671, 0.5317], ["La", 0.6066, 0.9117, 0.3491], ["O", 0.9134, 0.5568, 0.5882], ["O", 0.8835, 0.1606, 0.7858], ["Ti", 0.7034, 0.0738, 0.1236], ["O", 0.9292, 0.3404, 0.1516], ["O", 0.2827, 0.613, 0.3436], ["O", 0.3451, 0.0137, 0.8317], ["O", 0.0039, 0.993, 0.3265], ["O", 0.0684, 0.7348, 0.4207], ["O", 0.4408, 0.8521, 0.235], ["La", 0.5934, 0.5008, 0.2801], ["O", 0.8376, 0.8163, 0.3152], ["O", 0.9268, 0.9428, 0.6518], ["O", 0.0392, 0.3447, 0.7189], ["O", 0.8602, 0.7839, 0.0922], ["O", 0.5202, 0.8463, 0.9324], ["Ti", 0.1558, 0.7949, 0.5421], ["Ti", 0.8651, 0.0446, 0.9144], ["Ti", 0.8325, 0.4523, 0.477], ["Ti", 0.8134, 0.6792, 0.2269], ["O", 0.6225, 0.2039, 0.1785], ["La", 0.4122, 0.2116, 0.2446], ["Ti", 0.4678, 0.5315, 0.8133], ["O", 0.4823, 0.4093, 0.6615], ["La", 0.3827, 0.545, 0.5126], ["O", 0.767, 0.9288, 0.8708], ["La", 0.5541, 0.0341, 0.8367], ["O", 0.103, 0.7533, 0.8756], ["La", 0.0922, 0.5285, 0.3439], ["O", 0.747, 0.4958, 0.1073], ["O", 0.6324, 0.9306, 0.1155], ["La", 0.1116, 0.5484, 0.7227], ["O", 0.081, 0.1941, 0.2571], ["O", 0.6591, 0.6925, 0.1898], ["O", 0.4823, 0.8882, 0.6721], ["O", 0.1824, 0.4334, 0.5376], ["O", 0.2495, 0.2447, 0.0706], ["O", 0.5424, 0.6815, 0.4762], ["Ti", 0.4576, 0.9094, 0.0819], ["O", 0.2497, 0.2278, 0.681], ["O", 0.4925, 0.0911, 0.4167], ["O", 0.0358, 0.1879, 0.9772], ["Ti", 0.8994, 0.4758, 0.0569], ["Ti", 0.3893, 0.3082, 0.7452], ["La", 0.2916, 0.4621, 0.0322], ["O", 0.472, 0.3755, 0.3955], ["O", 0.7417, 0.396, 0.6034], ["O", 0.4414, 0.0673, 0.0601], ["O", 0.8745, 0.036, 0.085], ["Ti", 0.9868, 0.3001, 0.8717]]}, "structure_after_r2scan": {"lattice_angstrom": [[11.407, 0.147, 0.02], [0.147, 11.305, -0.101], [0.02, -0.101, 10.909]], "sites_fractional": [["O", 0.4549, 0.3376, 0.8967], ["La", 0.8821, 0.2065, 0.3253], ["La", 0.8621, 0.7594, 0.5305], ["La", 0.6035, 0.2605, 0.5216], ["O", 0.2465, 0.0312, 0.2299], ["O", 0.3973, 0.614, 0.9378], ["O", 0.487, 0.1735, 0.6902], ["La", 0.2412, 0.7946, 0.2418], ["La", 0.3378, 0.793, 0.8199], ["Ti", 0.1407, 0.2819, 0.5711], ["O", 0.7322, 0.3643, 0.3701], ["O", 0.7657, 0.0339, 0.2744], ["La", 0.6947, 0.7496, 0.9606], ["Ti", 0.0976, 0.2916, 0.1251], ["O", 0.9608, 0.5986, 0.1674], ["O", 0.1657, 0.6453, 0.0886], ["O", 0.1737, 0.4125, 0.2046], ["O", 0.7052, 0.1418, 0.9574], ["Ti", 0.1519, 0.0684, 0.3514], ["O", 0.215, 0.9236, 0.4488], ["Ti", 0.034, 0.7123, 0.034], ["La", 0.6341, 0.3456, 0.0115], ["O", 0.8464, 0.3717, 0.9177], ["O", 0.8078, 0.5901, 0.3732], ["O", 0.0299, 0.1558, 0.5347], ["Ti", 0.5782, 0.7504, 0.6117], ["O", 0.0299, 0.7421, 0.6552], ["Ti", 0.0454, 0.8708, 0.7666], ["O", 0.4791, 0.4156, 0.1432], ["La", 0.2189, 0.0549, 0.9921], ["O", 0.9657, 0.3706, 0.4357], ["O", 0.2458, 0.6836, 0.616], ["Ti", 0.9146, 0.9211, 0.2056], ["O", 0.1775, 0.9107, 0.6901], ["O", 0.2347, 0.1834, 0.4439], ["O", 0.0553, 0.8523, 0.1336], ["O", 0.7864, 0.136, 0.5253], ["La", 0.7921, 0.5173, 0.7615], ["O", 0.4679, 0.6464, 0.7078], ["O", 0.6188, 0.5222, 0.8798], ["O", 0.7055, 0.7038, 0.7109], ["O", 0.297, 0.4617, 0.7839], ["Ti", 0.9063, 0.1017, 0.6222], ["O", 0.3045, 0.8626, 0.0352], ["O", 0.0699, 0.413, 0.9641], ["O", 0.9261, 0.6047, 0.9268], ["La", 0.3445, 0.0432, 0.59], ["O", 0.0069, 0.9719, 0.893], ["O", 0.6763, 0.8489, 0.526], ["La", 0.6089, 0.9132, 0.3452], ["O", 0.9127, 0.5574, 0.5924], ["O", 0.8899, 0.1607, 0.7835], ["Ti", 0.6995, 0.075, 0.1215], ["O", 0.9364, 0.3493, 0.1558], ["O", 0.2787, 0.6149, 0.346], ["O", 0.3451, 0.0153, 0.8236], ["O", 0.9996, 0.9987, 0.3213], ["O", 0.0669, 0.7373, 0.4189], ["O", 0.4398, 0.8531, 0.2387], ["La", 0.5949, 0.5126, 0.2916], ["O", 0.8402, 0.8171, 0.3166], ["O", 0.9294, 0.9438, 0.648], ["O", 0.0422, 0.3435, 0.7167], ["O", 0.8558, 0.7832, 0.0867], ["O", 0.5156, 0.8439, 0.9284], ["Ti", 0.1543, 0.7945, 0.5437], ["Ti", 0.8572, 0.0446, 0.9082], ["Ti", 0.8345, 0.4523, 0.4769], ["Ti", 0.8115, 0.6802, 0.224], ["O", 0.6211, 0.2053, 0.1809], ["La", 0.4098, 0.2172, 0.2547], ["Ti", 0.4681, 0.5293, 0.8176], ["O", 0.4836, 0.4049, 0.6618], ["La", 0.374, 0.5375, 0.5167], ["O", 0.7604, 0.9316, 0.8627], ["La", 0.5481, 0.0343, 0.8405], ["O", 0.1069, 0.752, 0.8763], ["La", 0.088, 0.5322, 0.3464], ["O", 0.7539, 0.5097, 0.1084], ["O", 0.6276, 0.9348, 0.1086], ["La", 0.108, 0.55, 0.7346], ["O", 0.0805, 0.1939, 0.2537], ["O", 0.6575, 0.7021, 0.1969], ["O", 0.4759, 0.878, 0.6578], ["O", 0.1793, 0.4332, 0.5352], ["O", 0.2531, 0.246, 0.0692], ["O", 0.5439, 0.6555, 0.4744], ["Ti", 0.4529, 0.9087, 0.0828], ["O", 0.2536, 0.2318, 0.6801], ["O", 0.4942, 0.0942, 0.4145], ["O", 0.043, 0.1886, 0.9777], ["Ti", 0.9041, 0.4789, 0.0562], ["Ti", 0.3913, 0.3082, 0.7468], ["La", 0.2977, 0.4614, 0.0405], ["O", 0.4742, 0.3731, 0.399], ["O", 0.7466, 0.395, 0.6056], ["O", 0.4369, 0.0651, 0.0591], ["O", 0.8689, 0.0407, 0.0833], ["Ti", 0.9895, 0.2979, 0.8712]]}, "run_times": ["r²SCAN and HSE06 on the channel's crystal in our DFT code (8 atoms): 279 s on 16 vCPUs (AMD EPYC).", "melt, quench and vibrations of the glass with PET-MAD, 6 runs (99 atoms): 1,944 to 2,293 s each on 4 vCPUs (AMD EPYC).", "r²SCAN relaxation of the glass in our DFT code, 6 runs (99 atoms): 175 to 718 s each on 16 vCPUs (AMD EPYC, Intel Xeon).", "levels of the glass in our DFT code, once with HSE06 and twice with dielectric-dependent PBE0, 6 runs (99 atoms): 275 to 429 s each on 16 vCPUs (AMD EPYC, Intel Xeon).", "melt and quench of the insulator on the channel with PET-MAD, 10 runs (232 atoms): 532 to 1,101 s each on 16 vCPUs (AMD EPYC, Intel Xeon).", "r²SCAN relaxation of the stack in our DFT code, 10 runs (232 atoms): 402 to 1,232 s each on 16 vCPUs (AMD EPYC, Intel Xeon)."]}